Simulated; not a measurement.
{"formula": "Ca2CoIr3Ge4", "space_group": "P-4m2", "property": "band gap", "method": {"name": "HSE06, without phonons or spin–orbit coupling", "program": "dft", "known_error": "In our tests HSE06 closed several narrow gaps, of up to 0.3 eV, and an optical one of 0.75 eV. A zero can also be false where the real crystal has a lower symmetry."}, "notes": ["The remaining notes are on the crystal's structure and ground state.", "r²SCAN puts the magnetic metals Cr, Fe and Co too low in energy beside many of their compounds, so one that has been made can seem unstable, most of all where that element is among its competing phases."], "caution": "Some of these results are doubtful; see the notes after them.", "values": {"band_gap_eV": 0.0, "sizes_of_the_largest_moments_within_atomic_spheres_μB": {"Co": 1.72}}, "structure": {"cell": {"a": 4.148, "c": 10.222}, "sites": [["Ca", "2g", 0, 0.5, 0.2451], ["Co", "1a", 0, 0, 0], ["Ir", "1b", 0.5, 0.5, 0], ["Ir", "2g", 0, 0.5, 0.6319], ["Ge", "1c", 0.5, 0.5, 0.5], ["Ge", "1d", 0, 0, 0.5], ["Ge", "2g", 0, 0.5, 0.8755]], "relaxed_in": "r²SCAN", "starting_structure": "a calculated one from the Alexandria database"}, "ground_state": {"method": "r²SCAN", "program": "dft", "energy_above_hull_meV_per_atom": 68, "band_gap_eV": 0.0, "band_gap_with_spin_orbit_eV": 0.0, "magnetic_order": "antiferromagnetic"}, "notes_on_the_results": {"notes": ["The moments change markedly in HSE06: one on Co is 1.72 μB, against 0.70 μB in r²SCAN.", "The remaining notes are on the crystal's structure and ground state.", "Only some starts reach its moments, and DFT often gives such a metal moments that the real one lacks, so this one's may not be real.", "In its magnetic order, a distortion strains the crystal by up to 0.3% and shifts atoms by up to 0.01 Å, which is averaged out in the structure that is given."]}, "run_times": {"this_property": ["HSE06 single point with band energies (20 atoms, 48 k-points, bands at 7 k-points, spin-polarised): 3.9 min on 32 vCPUs (AMD EPYC).", "HSE06 single point (20 atoms, 48 k-points, spin-polarised): 3.7 min on 16 vCPUs (AMD EPYC).", "Together these used 3.1 vCPU-hours."]}}